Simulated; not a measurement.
{"formula": "NaBH4", "space_group": "P4_2/nmc", "property": "band gap under pressure", "method": {"name": "r²SCAN, from cells of slightly less and more volume with the shape and atoms relaxed, at 0 K", "program": "dft", "known_error": "In our tests of r²SCAN on nine mostly stiff crystals without moments, the gap's dE/d ln V was on average 1.0 eV from the measured one and its dE/dP 7 meV per GPa, though a soft crystal's error per GPa can be many times that."}, "notes": ["The remaining notes are on the crystal's structure and ground state.", "The gap in r²SCAN is typically 20 to 30% too narrow, by our tests."], "caution": "Some of these results are doubtful; see the notes after them.", "structure": {"origin_choice": 2, "cell": {"a": 4.294, "c": 5.803}, "sites": [["Na", "2a", 0.75, 0.25, 0.75], ["B", "2b", 0.75, 0.25, 0.25], ["H", "8g", 0.25, 0.5175, 0.6295]], "relaxed_in": "r²SCAN", "starting_structure": "a calculated one from the Materials Project"}, "values": {"gap_slope_with_pressure_meV_per_GPa": -25.8, "gap_slope_with_log_volume_eV": 0.57, "least_direct_gap_slope_with_log_volume_eV": 0.55, "hydrostatic_bulk_modulus_GPa": 22.2}, "measured": ["Measured: bulk modulus 22.2 GPa (tetragonal)."], "ground_state": {"method": "r²SCAN", "program": "dft", "energy_above_hull_meV_per_atom": 0, "band_gap_eV": 6.84, "magnetic_order": "none"}, "notes_on_the_results": {"notes": ["With 2% less and more volume (steps of 0.02 in ln V), and the shape and atoms relaxed, the pressure changes by +0.46 and −0.42 GPa, which is a bulk modulus of 22.2 GPa. Each 1% of volume changes a by 0.37% and c by 0.27%.", "The r²SCAN gap changes by −14 meV when squeezed and by +9 meV when stretched, so dE/d ln V is 0.57 eV and dE/dP is −25.8 meV per GPa.", "The least direct gap changes by −13 meV when squeezed and by +8 meV when stretched, so its dE/d ln V is 0.55 eV and its dE/dP is −24.6 meV per GPa. The two sides differ, so that slope is rough.", "A slope of under 1 eV in the volume is within the method's error, so even its sign is unsure.", "The remaining notes are on the crystal's structure and ground state.", "The crystal's relaxation began in space group P-42_1c with 12 atoms in the primitive cell, and ended within 0.03 Å of the higher symmetry of space group P4_2/nmc."]}, "run_times": {"this_property": ["r²SCAN relaxation in a fixed cell, 5 runs (12 atoms, 360 k-points): from 5 s (1 step) to 9 s (3 steps) on 16 vCPUs (AMD EPYC), summing to 33 s.", "r²SCAN single point with band energies, 3 runs (12 atoms, 96 k-points, bands at 66 k-points): 9 s each on 4 vCPUs (AMD EPYC), summing to 27 s.", "Together these used 11 vCPU-minutes."]}}